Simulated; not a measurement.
{"formula": "BiCd4O(BO3)3", "space_group": "Cm", "property": "spin–orbit splittings at the band edges", "method": {"name": "r²SCAN with spin–orbit coupling", "program": "dft", "known_error": "In our tests on 11 semiconductors with no atom heavier than tellurium, r²SCAN's split-off energies were typically 5% under the measured ones (in Carrier and Wei, arXiv:cond-mat/0403409), while its gaps are usually too narrow, and its spin splittings have had only one test against measurement (Sakano et al., arXiv:1205.3005)."}, "notes": ["The bands, and so the gap, were made self-consistent with spin–orbit coupling, with no atom moved.", "Coordinates of k are in the reciprocal axes of the conventional cell."], "structure": {"cell": {"a": 8.003, "b": 15.795, "c": 3.533, "beta": 99.86}, "sites": [["Bi", "2a", 0.0052, 0, -0.0053], ["Cd", "4b", 0.1482, 0.3854, 0.3417], ["Cd", "4b", 0.272, 0.1814, 0.6478], ["B", "2a", 0.3859, 0, 0.719], ["B", "4b", 0.4583, 0.3012, 0.0948], ["O", "2a", 0.213, 0, 0.5936], ["O", "2a", 0.8183, 0, 0.4242], ["O", "4b", 0.098, 0.1464, 0.0827], ["O", "4b", 0.3008, 0.3229, 0.898], ["O", "4b", 0.4785, 0.2298, 0.3165], ["O", "4b", 0.4696, 0.0763, 0.7789]], "relaxed_in": "r²SCAN", "starting_structure": "a measured one from the Crystallography Open Database"}, "values": {"r²SCAN_gap_without_the_coupling_eV": 2.72, "r²SCAN_gap_with_the_coupling_eV": 2.61, "valence_top_at": "near k = (0.72, 0.01, −0.38)", "conduction_bottom_at": "near k = (0.49, 0.44, −0.02)", "valence_spin_splitting_meV": 7, "conduction_spin_splitting_meV": 49, "conduction_spin_splitting_coefficient_α_eV_Å": 0.62}, "ground_state": {"method": "r²SCAN", "program": "dft", "energy_above_hull_meV_per_atom": 3, "magnetic_order": "none"}, "notes_on_the_results": {"notes": ["Without the coupling, neither edge is a threefold level that lies clear of the other bands, so no split-off energy is given.", "Spins at the valence edge: the band's two branches lie 7.0 meV apart. The edge is a valley away from the k-points at which time reversal makes them meet, so it has no linear coefficient. Of such points the band comes nearest to the edge at the zone-boundary point k = (0.5, 0.5, −0.5), 61 meV lower, near which its branches part by 2αk, with α of 0.05 eV Å roughly along [3 0 −1] and next to nothing across it.", "Spins at the conduction edge: the band's two branches lie 49 meV apart. The edge lies 0.047 Å⁻¹ from the zone-boundary point k = (0.5, 0.5, 0), where time reversal makes them meet, and 14 meV lower than the band there. Near that point they part by 2αk, with a linear coefficient α of 0.62 eV Å roughly along [0 0 1], 0.06 roughly along [1 0 0], and next to nothing at right angles to both. The spins keep mostly to one axis, roughly along [2 −3 −3]. Their component along it makes up 99% of their squared length, with each direction of k weighted by its splitting squared. The points that are equivalent to it, or nearly, have other axes, and over them all the share is 80%. Rashba's pattern makes up 49% of the spins' squared length, with the same weights.", "The remaining notes are on the crystal's structure and ground state.", "Without spin–orbit coupling, a wide gap in r²SCAN of an oxide of Bi is typically within about 10% of the measured edge of absorption."]}, "run_times": {"this_property": ["r²SCAN+SOC single point with band energies (18 atoms, 48 k-points, with a search for the band edges over many further k-points): 43 s on 16 vCPUs (AMD EPYC)."]}}